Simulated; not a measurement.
{"formula": "Rb2Se2", "space_group": "P-62m", "property": "quasiparticle band gap", "method": {"name": "G₀W₀ from r²SCAN, without phonons or spin–orbit coupling, but for the values that name the coupling", "program": "dft", "known_error": "In our tests on 44 semiconductors without heavy atoms, none an oxide, G₀W₀ from r²SCAN missed the measured band gap by 0.15 eV on average, and was more often too wide."}, "notes": ["For the gap with spin–orbit coupling, each band edge is moved as the coupling moves it in r²SCAN.", "Excitons absorb light below this gap: by some tens of meV in a covalent semiconductor, by up to several tenths of an eV in an oxide, and by 1 to 4 eV where molecular ions or separate groups, such as NO₂⁻ or VO₄³⁻, hold them.", "The DFT code gives the quasiparticle levels, and our own scripts extrapolate them in plane waves and k-points and interpolate them onto a denser mesh of k-points.", "The remaining notes are on the crystal's structure and ground state.", "A real form can lie above another if it is made at high pressure or temperature. DFT can also misrank two forms, as r²SCAN puts rutile above anatase, and hcp Co above bcc."], "caution": "Some of these results are doubtful; see the notes after them.", "structure": {"cell": {"a": 9.272, "c": 6.145}, "sites": [["Rb", "3f", 0.3134, 0, 0], ["Rb", "3g", 0.6479, 0, 0.5], ["Se", "2e", 0, 0, 0.3045], ["Se", "4h", "1/3", "2/3", 0.1969]], "relaxed_in": "r²SCAN+rVV10", "starting_structure": "a calculated one from the Materials Project"}, "values": {"band_gap_eV": 3.2, "gap_type": "indirect", "valence_top_at": "Γ", "conduction_bottom_at": "A", "least_direct_gap_eV": 3.53, "least_direct_gap_at": "A", "numerical_error_eV": 0.05, "quasiparticle_weight_at_valence_top": 0.79, "quasiparticle_weight_at_conduction_bottom": 0.81, "gap_between_the_same_states_in_r²SCAN_eV": 1.22, "gap_between_the_same_states_with_bare_exchange_eV": 7.7, "band_gap_with_spin_orbit_eV": 3.09, "least_direct_gap_with_spin_orbit_eV": 3.43}, "ground_state": {"method": "r²SCAN+rVV10", "program": "dft", "energy_above_hull_meV_per_atom": 14, "band_gap_eV": 1.18, "magnetic_order": "none"}, "notes_on_the_results": {"notes": ["G₀W₀ starts from r²SCAN without rVV10, whose gap on this structure is 1.22 eV.", "On 36 k-points, with the screening and the empty bands cut off at 100 eV, G₀W₀'s gap is an unconverged 3.14 eV. Extrapolating the mesh, from 16 and 36 points, changes that by 0.00 eV. Extrapolating the basis, by runs with harder PAW files and cutoffs of up to 260 eV on a coarser mesh, and by a remainder that is fitted to higher cutoffs in small cells, changes it by +0.07 eV. The numerical error is about ±0.05 eV, mostly from the basis.", "G₀W₀ more than doubles r²SCAN's gap, so it depends more than usual on that start. In our tests on 14 such crystals, a start from HSE06 gave 0.1 to 1.3 eV more, with a median of 0.45.", "The remaining notes are on the crystal's structure and ground state.", "The crystal lies 14 meV per atom above another structure of this formula, one built by analogy with a form of RbTe, in space group Pbam."]}, "run_times": {"this_property": ["G₀W₀@r²SCAN quasiparticle energies with their ground state, 3 runs (12 atoms): from 41 s (2 k-points, 2,277 bands, 165 eV screening cutoff) to 1.9 min (36 k-points, 1,114 bands, 100 eV screening cutoff) on 16 vCPUs (Intel Xeon), summing to 3.6 min.", "G₀W₀@r²SCAN quasiparticle energies with their ground state, 2 runs (12 atoms, 2 k-points): 24 s (1,114 bands, 100 eV screening cutoff) and 44 s (1,193 bands, 105 eV screening cutoff) on 4 vCPUs (Intel Xeon).", "G₀W₀@r²SCAN quasiparticle energies with their ground state (12 atoms, 2 k-points, 4,431 bands, 260 eV screening cutoff): 65 s on 60 vCPUs (Intel Xeon).", "r²SCAN+rVV10 single point with band energies (12 atoms, 36 k-points, bands at 8 k-points): 24 s on 4 vCPUs (Intel Xeon).", "r²SCAN single point, 2 runs (12 atoms): 17 s (36 k-points) and 27 s (96 k-points) on 4 vCPUs (AMD EPYC).", "r²SCAN single point with band energies (12 atoms, 36 k-points, bands at 44 k-points): 20 s on 16 vCPUs (AMD EPYC).", "r²SCAN single point with band energies, 2 runs (12 atoms, 36 k-points): 22 s (bands at 6 k-points) and 25 s (bands at 12 k-points) on 4 vCPUs (AMD EPYC).", "r²SCAN+SOC single point with band energies (12 atoms, 36 k-points, with a search for the band edges over many further k-points): 26 s on 16 vCPUs (Intel Xeon).", "r²SCAN single point with band energies (12 atoms, 36 k-points, bands at 1 k-point): 20 s on 4 vCPUs (Intel Xeon).", "Together these used 2.5 vCPU-hours."]}}